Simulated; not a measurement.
{"formula": "Na4CeNp3S8", "space_group": "R-3m", "property": "band gap", "method": {"name": "HSE06, without phonons or spin–orbit coupling", "program": "dft", "known_error": "We have no test on such magnets, and in our tests on four magnetic dioxides of actinides HSE06 missed the measured gap by 0.3 eV on average."}, "notes": ["Whether the gap is direct is left open, since the calculated cell is nearly 4 copies of a smaller one, whose bands it folds together.", "Spin–orbit coupling, which is left out, splits a partly filled f shell, and may change this gap markedly.", "The remaining notes are on the crystal's structure and ground state.", "r²SCAN leaves the 4f electron of trivalent Ce at the Fermi level, which can make an insulator a metal. A partly filled 4f shell has several states in r²SCAN, and a calculation can end in one that is up to 0.1 eV per atom above the lowest.", "A partly filled 5f shell has several states in r²SCAN, and a calculation can end in one that is up to 0.1 eV per atom above the lowest, with another gap and another ranking of the magnetic orders.", "The ground state's moments on neptunium are the spins alone, without the orbital moments that spin–orbit coupling brings. The real moments on neptunium, and their order, may be quite different, or they may vanish.", "r²SCAN puts the filled 5f levels of neptunium too high and the empty ones too low, so the real gap may be much wider than r²SCAN's.", "r²SCAN can choose the wrong magnetic order, or give one to a crystal that really has none."], "caution": "Some of these results are doubtful; see the notes after them.", "structure": {"cell": {"a": 8.243, "c": 19.806}, "sites": [["Na", "3a", 0, 0, 0], ["Na", "9e", 0.5, 0, 0], ["Ce", "3b", 0, 0, 0.5], ["Np", "9d", 0.5, 0, 0.5], ["S", "6c", 0, 0, 0.2437], ["S", "18h", 0.1651, 0.8349, 0.0888]], "relaxed_in": "r²SCAN", "starting_structure": "a calculated one from the Alexandria database"}, "values": {"band_gap_eV": 1.39, "gap_type": null, "least_direct_gap_eV": null, "band_gap_with_spin_orbit_eV": null}, "ground_state": {"method": "r²SCAN", "program": "dft", "energy_above_hull_meV_per_atom": 0, "band_gap_eV": 0.52, "band_gap_with_spin_orbit_eV": 0.43, "magnetic_order": "ferromagnetic", "kind_of_order_is_decided_in_this_method": false}, "notes_on_the_results": {"notes": ["HSE06's state is the lower of two that were found with the d or f orbitals filled differently, by 67 meV per atom.", "HSE06 with spin–orbit coupling isn't set up here for magnets. The change that the coupling makes in r²SCAN would leave a gap of 1.30 eV, but what it does to this partly filled shell there needn't hold in HSE06.", "The remaining notes are on the crystal's structure and ground state.", "A run with spin–orbit coupling can settle in several states, so it was started both afresh and from the saved density of a run without the coupling. The start from the density gives the values with the coupling, since it ended 65 meV per Ce or Np atom below the fresh start, which had no gap, or one under 0.05 eV. These starts can't rule out a still lower state. Each run that read the density was on the DFT code, and its time includes a repeat of the run that saved it."]}, "run_times": {"this_property": ["HSE06 single point with band energies, 2 runs (16 atoms, 3×3×3 k-mesh, bands at 4 k-points, spin-polarised): 15 to 20 min each on 16 vCPUs (Intel Xeon).", "PBEsol+U single point, 6 runs (16 atoms, 9 k-points, spin-polarised): 16 s to 3.7 min each on 4 vCPUs (Intel Xeon), summing to 17 min.", "PBEsol+U search for the lowest filling of the orbitals (16 atoms, 9 k-points, spin-polarised, light settings): 49 s on 4 vCPUs (Intel Xeon).", "Together these used 11 vCPU-hours."]}}